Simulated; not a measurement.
{"formula": "CaNi5Zn7", "space_group": "Imm2", "property": "optical response and colour of a metal", "method": {"name": "r²SCAN", "program": "dft", "known_error": "In our tests on 21 metals, its reflectance near 633 nm missed the measured one by 4 percentage points in the median, but by 19 to 28 in copper, TiN and AuAl₂, and in an earlier test by 38 in VN."}, "notes": ["The spectrum is that of independent particles, without local fields or spin–orbit coupling. The free electrons' damping isn't calculated, but taken as 0.1 eV. The transitions between bands are smeared by 0.1 eV, and their lifetimes, which would smooth peaks and dips, are left out.", "A reflectance is a flat surface's at normal incidence, and the colour is that of its mirror reflection in daylight. They and ε are means over polarisations. The film is free-standing and has that mean ε, and the sunlight is AM1.5G. The sphere is far smaller than the wavelength, and a value for a range is a mean over photon energy. The dip is the lowest clear local minimum from 390 to 750 nm, and its place is only rough.", "The lowest plasmon is taken as the first energy at which ε₁ rises through zero with an ε₂ under 2, or under 5 if that zero is sharp. The strongest peak of energy loss can lie far higher. Over 8 eV ε₁ often grazes zero, so the plasmon can be many eV wide, and another zero could have counted. Its energy hasn't been tested against measurement."], "values": {"unscreened_plasma_energy_of_free_electrons_eV": 4.48, "least_unscreened_plasma_energy_over_polarisations_eV": 3.0, "polarisation_of_plasmon_and_onset": "along c", "lowest_plasmon_eV": 12.83, "interband_onset_eV": null, "reflectance_percent": {"450 nm": 53, "550 nm": 58, "633 nm": 62, "650 nm": 63}, "permittivity_at_633_nm": {"ε1": -7.4, "ε2": 18}, "dip_in_reflectance": {"wavelength_nm": 480, "reflectance_percent": 53}, "interband_ε2": {"0.5 eV": 109, "0.75 eV": 54, "1 eV": 35, "1.25 eV": 25, "1.5 eV": 21, "2 eV": 17, "3 eV": 14, "5 eV": 4.1}, "plasmonic_quality_−ε1/ε2_at_633_nm": 0.42, "colour_CIELAB": {"L*": 81, "a*": 2, "b*": 5, "C*": 5}, "sunlight_absorbed_by_an_opaque_piece_percent": 34, "daylight_through_a_10_nm_film_percent": 27, "width_of_hyperbolic_range_eV": 0.0, "absorption_of_a_small_sphere_in_water_um2_per_um3": {"400 to 700 nm": 17, "700 to 1350 nm": 4.6}, "mean_interband_ε2_from_800_to_2500_nm": 43}, "structure": {"cell": {"a": 4.973, "b": 8.441, "c": 8.363}, "sites": [["Ca", "2a", 0, 0, 0], ["Ni", "2b", 0, 0.5, 0.2743], ["Ni", "8e", 0.2486, 0.2505, 0.7584], ["Zn", "2a", 0, 0, 0.3457], ["Zn", "2a", 0, 0, 0.6654], ["Zn", "2b", 0, 0.5, 0.7372], ["Zn", "4d", 0, 0.2843, 0.5044], ["Zn", "4d", 0, 0.345, 0.0163]], "relaxed_in": "r²SCAN", "starting_structure": "a calculated one from the Alexandria database"}, "ground_state": {"method": "r²SCAN", "program": "dft", "energy_above_hull_meV_per_atom": 31, "magnetic_order": "none"}, "notes_on_the_results": {"notes": ["The free electrons' plasma energy is 4.48 eV (3.0 along a, 4.2 along b and 5.8 along c). The plasmon is given for light polarised along c, where the crystal conducts best. With the transitions between bands, the lowest plasmon lies at 12.83 eV, where that polarisation's ε₁ rises through zero and ε₂, with the free electrons' part, is 1.1.", "For light polarised along c, the ε₂ of the transitions between bands is already over 1 at 0.3 eV, the lowest energy that is looked at, so no onset is given. A clear window, in which it stays under 1 just above the plasmon, is looked for only where the plasmon lies under 5 eV.", "At 633 nm, depending on the polarisation, it reflects 57% along a, 63% along b and 67% along c, a contrast of 10 points.", "The absorption of a small sphere of it in water has no strong, clear peak between 0.5 and 5 eV, but rises to 122 μm² per μm³ by 5 eV. The sphere's plasmon needs ε₁ near −3.5 and a small ε₂."]}, "run_times": {"this_property": ["r²SCAN single point with independent-particle optics (13 atoms, 360 k-points, 179 bands, k·p interpolation between the k-points): 3.6 min on 4 vCPUs (AMD EPYC)."]}}